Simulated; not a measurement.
{"material": "amorphous Si₅₀La₂₅Zr₂₅ oxide", "nominal_atomic_percent": {"La": 8.7, "O": 65.22, "Si": 17.39, "Zr": 8.7}, "how_its_cells_were_made": "The learned potential PET-MAD-S 1.6 cooled 6 melts of about 100 atoms (starting temperature 3800 to 4100 K) at 83 to 91 K/ps, with its pressure corrected to DFT's, to 45% of their starting temperature, and then to 300 K in a few ps. VASP, in r²SCAN+rVV10 without spin, then relaxed each glass's atoms and volume at 0 K. Springs kept the hot anions from pairing. So fast a quench leaves more disorder than a real glass has, and the composition may really crystallise or unmix.", "cell": "Number 2 of 6. One cell's values scatter about the glass's.", "atoms_in_the_cell": {"La": 10, "O": 67, "Si": 18, "Zr": 8}, "structure": {"method": "A learned potential's quench, last relaxed in r²SCAN+rVV10 by our DFT code.", "cubic_cell_side_angstrom": 11.32, "positions_angstrom": {"La": [[3.18, 6.63, 10.36], [0.5, 0.89, 8.26], [11.06, 4.04, 10.46], [8.5, 4.32, 2.39], [10.03, 8.99, 3.04], [6.36, 9.99, 4.21], [0.3, 2.74, 4.09], [7.33, 9.7, 0.32], [2.16, 8.57, 7.13], [7.38, 5.57, 9.23]], "O": [[10.16, 4.22, 5.57], [6.4, 3.19, 10.37], [8.93, 8.09, 1.04], [5.56, 9.78, 1.81], [1.95, 4.8, 0.79], [7.49, 3.94, 7.18], [6.17, 7.34, 7.69], [10.39, 8.37, 8.03], [7.25, 0.65, 10.36], [2.93, 2.61, 1.99], [7.61, 5.42, 4.49], [6.48, 7.87, 10.19], [4.43, 4.74, 1.57], [3.48, 6.32, 3.54], [5.41, 5.24, 6.18], [1.51, 7.75, 9.25], [0.28, 3.29, 7.88], [5.88, 1.71, 1.14], [4.13, 7.32, 1.19], [9.35, 4.32, 8.92], [8.79, 10.82, 4.46], [7.81, 8.13, 3.53], [9.54, 1.9, 3.2], [0.66, 1.35, 1.96], [1.57, 10.35, 9.04], [9.91, 7.89, 5.51], [11.13, 9.11, 10.58], [3.76, 7.28, 6.41], [1.4, 7.49, 2.38], [8.36, 5.5, 0.29], [4.81, 0.91, 3.58], [3.29, 8.92, 3.54], [6.24, 9.97, 8.66], [10.96, 1.69, 10.57], [1.67, 4.92, 9.32], [10.71, 3.86, 1.73], [2.1, 10.65, 5.81], [0.1, 1.14, 5.78], [6.34, 3.18, 3.37], [2.21, 1.23, 3.96], [4.72, 2.59, 5.9], [9.25, 1.29, 7.96], [2.91, 11.26, 1.61], [4.98, 10.63, 5.85], [2.43, 9.01, 11.3], [2.72, 4.13, 7.02], [10.87, 6.3, 0.35], [2.81, 1.51, 7.13], [9.23, 7.27, 9.94], [8.94, 9.93, 9.64], [4.1, 8.34, 8.97], [8.39, 2.46, 0.66], [10.16, 6.29, 3.19], [4.63, 2.84, 8.49], [8.47, 9.82, 6.95], [0.97, 4.97, 3.97], [6.01, 7.54, 5.1], [11.11, 10.08, 6.46], [5.02, 5.2, 9.63], [9.35, 10.84, 1.31], [7.24, 0.77, 3.1], [0.69, 5.82, 6.97], [1.35, 7.55, 4.96], [0.26, 10.46, 3.83], [8.05, 2.08, 5.34], [3.72, 3.23, 10.89], [6.07, 6.34, 2.71]], "Si": [[9.97, 8.67, 9.55], [2.23, 1.16, 2.33], [6.98, 6.84, 3.98], [3.71, 2.86, 7.17], [7.01, 1.96, 11.28], [9.85, 9.05, 6.63], [9.34, 6.79, 0.21], [4.51, 6.2, 2.28], [5.7, 8.45, 8.88], [0.58, 10.97, 5.28], [4.89, 3.62, 9.86], [3.22, 3.82, 1.01], [1.38, 9.14, 10.1], [1.34, 4.58, 7.77], [5.25, 6.82, 6.38], [8.51, 1.05, 4.14], [2.38, 7.57, 3.71], [5.94, 1.71, 2.78]], "Zr": [[7.9, 11.1, 8.41], [10.15, 1.26, 1.08], [3.62, 9.4, 1.62], [9.36, 3.22, 7.22], [3.68, 0.64, 5.37], [6.5, 3.76, 5.45], [11.03, 6.07, 5.19], [0.47, 5.65, 2.11]]}}, "density": {"method": "The volume that VASP's r²SCAN+rVV10 gave after the learned potential's quench.", "known_error": "It was 4% from the measured density (root mean square) in 45 oxide glasses and dense films.", "g_per_cm3": 4.23}, "thermal_conductivity": {"method": "Calculated by the harmonic theory of Allen and Feldman, in r²SCAN+rVV10 without spin, by our plane-wave PAW DFT code. That relaxed the cell's atoms again at its volume, to 0.003 eV/Å, and found its force constants by perturbation theory, at 500 eV and Γ. They were interpolated to 4×4×4 wavevectors, with the long-ranged forces of the Born charges. A mode's diffusivity sums its couplings to the others by the heat flux, and we gave that sum's delta function a Gaussian's standard deviation of 1.2 meV, which is four spacings of the lower half of the modes. The modes have Bose–Einstein statistics, and the structure is frozen at every temperature. Anharmonicity, the long free paths of sound waves, any electrons' heat and a film's interfaces are left out.", "known_error": "It usually reads low, and it failed its check on films. For about 55 bulk oxide glasses at room temperature, it gave a median 0.8 of the measured value, and 0.65 to 1.1 for eight in ten. About a quarter of those were measured as diffusivities, which we multiplied by our own heat capacities. For 19 oxide and nitride films the median was 0.8 too, but that range was 0.5 to 1.6, and it predicted the changes between one laboratory's films no better than assuming none. In–Zn and In–Ga–Zn oxides read 0.45 to 0.75, and no oxide of Hf or Zr could be checked. Other temperatures are nearly unchecked, and the cold values can be much lower still, as Si₃N₄'s was at 100 K.", "at_300_k_w_per_m_k": 0.669, "along_x_y_and_z_at_300_k_w_per_m_k": [0.673, 0.656, 0.679], "by_temperature_w_per_m_k": {"100 K": 0.356, "150 K": 0.479, "200 K": 0.564, "250 K": 0.625, "300 K": 0.669, "400 K": 0.729, "500 K": 0.764, "600 K": 0.787}}, "dielectric_response": {"method": "Perturbation theory in r²SCAN+rVV10 by our DFT code, on a shifted 2×2×2 mesh, with the ions' part from the harmonic modes at Γ. One soft mode can dominate that part in a cell.", "known_error": "These weren't themselves checked against measurements. In 356 oxide cells both constants were a median 2% above those of a method in VASP, whose static constant erred by about 25% against measured oxides. That one was 1.6 to 1.8 times too high for five of nine films with much La or Zr, and only 0.4 to 0.6 of the four highest measured constants, those of Nb₂O₅, SrTa₂O₆, LaLuO₃ and a bismuth borate.", "electronic_dielectric_constant": 3.26, "static_dielectric_constant": 13.7, "mean_born_charges_e": {"La": 4.07, "O": -2.08, "Si": 3.37, "Zr": 4.73}}, "run_times": ["r²SCAN+rVV10 relaxation, perturbation theory with a field and Allen–Feldman sums in our DFT code (103 atoms): 596 s on 16 vCPUs (AMD EPYC)."]}